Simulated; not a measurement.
{"reaction": "SiH2(NHtBu)2 → SiH2(NHtBu) + NHtBu", "what": "Loss of NHtBu from bis(tert-butylamino)silane (BTBAS) as a radical, in the gas", "ligands": {"NHtBu": "tert-butylamido"}, "about": "Each species is calculated as one uncharged molecule in vacuum, in its lowest form found, whatever its form in a real solid, liquid or vapour. Molecules are chosen to fill series, and some have never been made.", "series": ["Loss of X from SiH2X2 as a radical, in the gas", "Loss of NHtBu from Si(NHtBu)ₙH₄₋ₙ as a radical, in the gas"], "method": {"program": "The DFT code, in Gaussian basis sets, with all electrons and scalar relativity (X2C).", "structures": "Shapes, conformers and spins were searched with the learned potential OrbMol-v2. The lowest few of each spin were then relaxed in PBE0-D3(BJ), which also gave the harmonic vibrations. That used x2c-TZVPPall on C and H, and the energies' basis on other atoms.", "energies": "Single points on those structures, each with a search for lower electronic states, in x2c-TZVPPall (quadruple zeta from K on) with added diffuse functions, and with no counterpoise correction. Open shells are unrestricted, and so is a singlet where that lowers it. Each species has the spin that is lowest in ωB97M-V, which is the main method. ωB97M(2) is a double hybrid.", "CCSD(T)": "On restricted Hartree–Fock orbitals, in x2c-TZVPPall, plus MP2's change on going to x2c-QZVPPall with added diffuse functions. Hf to Hg instead have cc-pwCVTZ-PP and cc-pwCVQZ-PP, with core potentials. The valence is correlated, with any shells just under it, and the rest is frozen. It isn't extrapolated to a complete basis.", "thermal_terms": "An ideal gas at 1 bar, of rigid rotors with PBE0-D3(BJ)'s unscaled harmonic vibrations. The entropy of modes under about 100 cm⁻¹ is damped by Grimme's formula. Only one conformer counts, so entropies and free energies of floppy molecules are rough. All the methods share these terms, and the spin–orbit shift.", "charges_and_bond_orders": "Intrinsic charges and spin populations come from the DFT code's own form of intrinsic atomic orbitals, and bond orders are Wiberg–Mayer indices in similar orbitals.", "spin_orbit_coupling": "Only degenerate radicals' first-order lowering is counted, from their PBE0 orbitals, or for a free atom from the DFT code's built-in PBE atom."}, "check_against_measurements": "This reaction counts as unchecked, as the check had too few cases like it. On 36 measured main-group bond enthalpies (nearly all to H, halogens or alkyls, and none of them to Ga or In), ωB97M-V is off by a mean of 10 kJ/mol (3.1%), and passes the marks that were set beforehand.", "check_of_the_search": "Of 139 random reactions that were searched again, with 2.5 times the effort and other random starts, 0 of 263 species and 2 of 32 saddles came out over 4 kJ/mol lower. The largest fall in a barrier was 41 kJ/mol (13%). The reaction enthalpies moved by a mean of 0.1 kJ/mol (0.04%). That leaves out 1 whose repeat hadn't ended.", "products_less_reactants": {"enthalpy_at_298_K_kJ_per_mol": {"ωB97M-V": 425.4, "PBE0-D3(BJ)": 397.9, "r²SCAN-D4": 384.5, "ωB97M(2)": 425.4, "CCSD(T)": 419.7}, "agreement": "The 5 values agree on its sign. They span 41 kJ/mol, or 10% of ωB97M-V's.", "its_parts_kJ_per_mol": {"ωB97M-V electronic energy": 441.1, "spin–orbit shift": 0.0, "PBE0-D3(BJ) zero-point energy": -18.2, "heating to 298 K": 2.5}, "PBE0-D3(BJ)_entropy_at_298_K_J_per_mol_K": 209, "ωB97M-V_Gibbs_energy_at_1_bar_kJ_per_mol": {"298 K": 363, "500 K": 319, "700 K": 274}, "D3(BJ)_dispersion's_part_of_PBE0's_value_kJ_per_mol": 18.6}, "the_broken_bond_in_PBE0-D3(BJ)": {"ligand": "NHtBu", "distances_Å": {"Si–N": 1.719}, "bond_order": 0.87, "relaxed_force_constant_N_per_m": 406, "ligand's_intrinsic_charge_e": -0.35, "ligand's_Bader_charge_e": -0.78, "electronic_energy_to_part_the_unrelaxed_fragments_kJ_per_mol": 419, "their_relaxation_afterwards_kJ_per_mol": {"the rest": -2, "the ligand": -5}}, "ceilings_on_the_rate": {"method": "A rough ceiling, as no path was searched: the equilibrium constant, times the rate at which the two products would rejoin if every collision of hard spheres 5 Å across did so, and at most kT/h. A barrier to rejoining, a change of spin or the need to line up makes the real rate lower, perhaps by powers of ten. It's the forward rate alone, in the high-pressure limit, so a small molecule at a reactor's pressure can be far slower, and a surface far faster. The rates aren't checked against measurements, and an error of 10 kJ/mol changes one 8-fold at 300 °C. The methods share their entropies, whose error can be tenfold too, and isn't in the spread.", "200 °C": {"log10_of_the_rate_per_s": {"ωB97M-V": -26.1, "PBE0-D3(BJ)": -23.0, "r²SCAN-D4": -21.5, "ωB97M(2)": -26.1, "CCSD(T)": -25.4}, "spread_across_methods_in_powers_of_ten": 4.5, "in_ωB97M-V": {"set_by": "the products' parting", "ΔH_kJ_per_mol": 425, "log10_of_the_prefactor_of_exp(−ΔH/RT)_per_s": 20.8}}, "300 °C": {"log10_of_the_rate_per_s": {"ωB97M-V": -17.8, "PBE0-D3(BJ)": -15.3, "r²SCAN-D4": -14.1, "ωB97M(2)": -17.8, "CCSD(T)": -17.3}, "spread_across_methods_in_powers_of_ten": 3.7, "in_ωB97M-V": {"set_by": "the products' parting", "ΔH_kJ_per_mol": 424, "log10_of_the_prefactor_of_exp(−ΔH/RT)_per_s": 20.8}}, "400 °C": {"log10_of_the_rate_per_s": {"ωB97M-V": -12.0, "PBE0-D3(BJ)": -9.9, "r²SCAN-D4": -8.8, "ωB97M(2)": -12.0, "CCSD(T)": -11.6}, "spread_across_methods_in_powers_of_ten": 3.2, "in_ωB97M-V": {"set_by": "the products' parting", "ΔH_kJ_per_mol": 423, "log10_of_the_prefactor_of_exp(−ΔH/RT)_per_s": 20.8}}}, "species": [{"species": "SiH2(NHtBu)2", "name": "bis(tert-butylamino)silane (BTBAS)", "formula": "C8H22N2Si", "spin": "singlet", "starts_relaxed": {"by the learned potential": 32, "by DFT, until clearly higher": 2}, "in_PBE0-D3(BJ)": {"bonds_to_the_centre": [{"ligand": "H", "count": 2, "distances_Å": {"Si–H": 1.486}, "bond_order": 0.91, "relaxed_force_constant_N_per_m": 277, "ligand's_intrinsic_charge_e": -0.16}, {"ligand": "NHtBu", "count": 2, "distances_Å": {"Si–N": 1.719}, "bond_order": 0.87, "relaxed_force_constant_N_per_m": 406, "ligand's_intrinsic_charge_e": -0.35}], "angles_degrees": {"H–Si–H": [111], "H–Si–N": [102, 112, 113], "N–Si–N": [118]}, "centre's_charge_e": {"intrinsic": 1.02, "Bader": 2.96}, "dipole_moment_D": 1.22, "highest_filled_level_eV": -6.43, "orbital_gap_eV": 6.19, "zero_point_energy_kJ_per_mol": 774.4, "entropy_at_298_K_J_per_mol_K": 502, "strongest_harmonic_infrared_bands_[cm⁻¹,km/mol]": [[927, 238], [938, 153], [1271, 189], [2184, 141], [3126, 131]], "atoms_Å": "Si 0.000 0.000 0.000; H 0.107 -1.473 -0.159; H -1.051 0.551 -0.901; C -0.699 2.568 1.665; C -0.980 1.265 2.402; C -2.491 1.071 2.527; C -0.355 1.324 3.794; N -0.390 0.149 1.667; H -1.132 3.407 2.212; H 0.373 2.738 1.564; H -1.143 2.560 0.667; H -2.715 0.136 3.046; H -2.953 1.887 3.088; H -2.950 1.026 1.538; H -0.786 2.135 4.385; H 0.722 1.480 3.722; H -0.527 0.388 4.332; H -0.504 -0.728 2.154; C 3.082 1.693 1.004; C 2.790 0.685 -0.109; C 3.035 -0.725 0.413; C 3.710 0.954 -1.295; N 1.407 0.799 -0.563; H 2.889 2.712 0.659; H 2.442 1.496 1.866; H 4.124 1.637 1.327; H 2.395 -0.942 1.272; H 2.834 -1.466 -0.361; H 4.072 -0.831 0.736; H 3.537 1.956 -1.696; H 3.524 0.232 -2.092; H 4.759 0.889 -1.001; H 1.250 1.619 -1.127"}}, {"species": "SiH2(NHtBu)", "name": "(tert-butylamido)dihydridosilicon", "formula": "C4H12NSi", "spin": "doublet", "⟨S²⟩_in_ωB97M-V": 0.752, "starts_relaxed": {"by the learned potential": 32, "by DFT, until clearly higher": 2}, "in_PBE0-D3(BJ)": {"bonds_to_the_centre": [{"ligand": "H", "count": 2, "distances_Å": {"Si–H": 1.492}, "bond_order": 0.96, "relaxed_force_constant_N_per_m": 269, "ligand's_intrinsic_charge_e": -0.12}, {"ligand": "NHtBu", "count": 1, "distances_Å": {"Si–N": 1.724}, "bond_order": 1.06, "relaxed_force_constant_N_per_m": 399, "ligand's_intrinsic_charge_e": -0.27}], "angles_degrees": {"H–Si–H": [110], "H–Si–N": [105, 111]}, "centre's_charge_e": {"intrinsic": 0.51, "Bader": 2.06}, "centre's_intrinsic_spin_population": 0.77, "dipole_moment_D": 1.83, "highest_filled_level_eV": -5.13, "orbital_gap_eV": 3.42, "zero_point_energy_kJ_per_mol": 404.4, "entropy_at_298_K_J_per_mol_K": 379, "strongest_harmonic_infrared_bands_[cm⁻¹,km/mol]": [[908, 86], [1266, 102], [2142, 98], [2179, 163], [3119, 59]], "atoms_Å": "Si 0.000 0.000 0.000; H 1.386 0.194 0.518; H -0.172 -1.410 -0.463; C -2.056 0.039 -2.358; C -1.274 1.334 -2.196; C -0.755 1.795 -3.554; C -2.178 2.410 -1.595; N -0.124 1.094 -1.327; H -1.427 -0.747 -2.778; H -2.906 0.196 -3.023; H -2.446 -0.310 -1.398; H -0.171 2.713 -3.452; H -1.583 1.998 -4.236; H -0.115 1.031 -3.997; H -2.547 2.092 -0.617; H -1.627 3.344 -1.462; H -3.035 2.611 -2.241; H 0.470 1.909 -1.258"}}, {"species": "NHtBu", "name": "tert-butylaminyl radical", "formula": "C4H10N", "smiles": "CC(C)(C)[NH]", "spin": "doublet", "⟨S²⟩_in_ωB97M-V": 0.754}], "run_times": ["search over shapes, conformers and spins, with the learned potential OrbMol-v2, 3 runs (15 to 33 atoms): 44 to 97 s each on 4 vCPUs (AMD EPYC).", "PBE0-D3(BJ) relaxations and vibrations, in the DFT code (33 atoms): 94 s on 16 vCPUs (AMD EPYC).", "single points in four functionals, with PBE0's charges and bond orders, in the DFT code (33 atoms): 84 s on 16 vCPUs (AMD EPYC).", "PBE0-D3(BJ) relaxations and vibrations, in the DFT code (18 atoms): 88 s on 8 vCPUs (AMD EPYC).", "single points in four functionals, with PBE0's charges and bond orders, in the DFT code (18 atoms): 42 s on 8 vCPUs (AMD EPYC).", "PBE0-D3(BJ) relaxations and vibrations, in the DFT code (15 atoms): 48 s on 4 vCPUs (AMD EPYC).", "single points in four functionals, with PBE0's charges and bond orders, in the DFT code (15 atoms): 65 s on 4 vCPUs (AMD EPYC).", "CCSD(T) in a triple-zeta basis, and MP2 in a quadruple-zeta one, in the DFT code (33 atoms): 48 s on one H200.", "CCSD(T) in a triple-zeta basis, and MP2 in a quadruple-zeta one, in the DFT code, 2 runs (15 to 18 atoms): 133 to 405 s each on 16 vCPUs (AMD EPYC).", "PBE0-D3(BJ) single points of the two unrelaxed fragments, in the DFT code (18 atoms): 5 s on 8 vCPUs (AMD EPYC)."]}